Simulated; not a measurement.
{"formula": "CsF", "space_group": "Fm-3m", "property": "the elastic constants, and the bulk, shear and Young's moduli", "method": {"name": "small strains, starting from the crystal as relaxed in SCAN", "program": "VASP 6.6.1", "run_in": "SCAN", "as_run": ["VASP strained the relaxed crystal, in SCAN."], "in_general": "The cell is strained slightly along each independent direction, its atoms are relaxed, and the elastic constants are read from the stresses, in the ground state's own method and magnetic order. The moduli are Hill's means for a dense polycrystal at 0 K. They say how a perfect crystal gives at first, and nothing of when it yields or breaks. Our DFT code, VASP or ABINIT gives the forces and stresses, and our own scripts fit the constants to them. Outside our DFT code they also relax the atoms, and they correct VASP's stress for its cutoff."}, "notes": ["VASP strained the relaxed crystal, in SCAN."], "structure": {"cell": {"a": 5.986}, "sites": [["Cs", "4a", 0, 0, 0], ["F", "4b", 0.5, 0.5, 0.5]], "relaxed_in": "SCAN", "starting_structure": "a measured one from the Crystallography Open Database"}, "values": {"bulk_modulus_in_GPa": 28, "shear_modulus_in_GPa": 11, "Young's_modulus_in_GPa": 30}, "notes_on_the_results": {"notes": ["Elastic constants in GPa (atoms relaxed under strains of about 1%): C₁₁ = 54.7, C₁₂ = 14.1, C₄₄ = 7.4.", "A polycrystal, by Hill's mean: bulk modulus 27.6 GPa, shear modulus 11.2 GPa, Young's modulus 29.6 GPa, Poisson's ratio 0.32."]}, "run_times": {"this_calculation": ["The learned potential PET-OMat, finite-difference Hessian to precondition DFT's relaxation, 2 runs (2 atoms): 1 s each on 4 vCPUs (AMD EPYC).", "VASP, SCAN relaxation in a fixed cell for the elastic constants, 2 runs (2 atoms, 7×7×7 k-mesh, 1 step): 42 to 50 s each on 4 vCPUs (AMD EPYC).", "Together these used 6.3 vCPU-minutes."]}}